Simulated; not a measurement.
{"formula": "LaPdScTe3", "space_group": "P2_1/m", "property": "Bader charges", "method": {"name": "r²SCAN+rVV10, with Bader's analysis of the density", "program": "our DFT code", "known_error": "In our tests on over 100 crystals, our DFT code's and VASP's mean charges of an element differed by 0.01 e in the median, and by about 0.3 e at most, in perchlorates, where our DFT code's match a calculation with all the electrons."}, "notes": ["Sites are numbered by element in the order of the structure's list, and are given only where an element's atoms differ by 0.05 e or more.", "A Bader charge is not an oxidation state: in a salt it's usually smaller, and in an alloy it also counts how the atoms share the space.", "Our own script averages the atoms' charges, and gives any maximum of the density on a bond between two like atoms of a non-metal or metalloid to those atoms.", "Electrons between the atoms, as in an electride, count as an atom's unless the density has a maximum there.", "The values leave out spin–orbit coupling."], "caution": "The crystal's structure or ground state is in some doubt; see the notes after the results.", "structure": {"cell": {"a": 7.901, "b": 4.207, "c": 10.08, "beta": 104}, "sites": [["La", "2e", 0.2206, 0.25, 0.296], ["Pd", "2e", 0.0833, 0.25, 0.5949], ["Sc", "2e", 0.6898, 0.25, 0.1758], ["Te", "2e", 0.0725, 0.25, 0.859], ["Te", "2e", 0.5788, 0.25, 0.8649], ["Te", "2e", 0.7141, 0.25, 0.4592]], "relaxed_in": "r²SCAN+rVV10", "starting_structure": "a calculated one from the Alexandria database"}, "values": {"mean_charges_e": {"La": 1.66, "Pd": -0.4, "Sc": 1.66, "Te": -0.97}, "charges_of_unlike_sites_e": {"Te1": -0.96, "Te2": -1.18, "Te3": -0.78}, "mean_basin_volumes_Å3": {"La": 22.9, "Pd": 20.4, "Sc": 11.7, "Te": 35.9}}, "ground_state": {"method": "r²SCAN+rVV10", "program": "our DFT code", "energy_above_hull_meV_per_atom": 7, "magnetic_order": "none"}, "notes_on_the_results": {"notes": ["The remaining notes are on the crystal's structure and ground state.", "The ground state's bands, in r²SCAN+rVV10, touch or overlap only slightly, and that functional can close a real gap."]}, "run_times": {"this_property": ["Our DFT code, r²SCAN+rVV10 single point with Bader charges (12 atoms, 280 k-points): 36 s on 16 vCPUs (AMD EPYC)."]}}